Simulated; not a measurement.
{"formula": "HfZrPd4Ga2", "space_group": "P-6m2", "property": "orbital make-up of the electronic states", "method": {"name": "r²SCAN, with Löwdin's projections of the states", "program": "our DFT code", "known_error": "In our tests on 61 crystals, our DFT code and VASP agreed within 0.05 eV on a centre and 1 point on a share nine times in ten, but another choice of orbitals often changes a share by 10 to 60% of itself, and typically moves a centre by 0.1 eV, or by 0.3 for an early metal's d and 0.7 for a metal's p."}, "notes": ["Our DFT code projects the states on free atoms' orbitals, made orthogonal by Löwdin's method, and our own script averages over energy, so counts and shares are approximate.", "A shell's centre is the mean energy of the middle 80% of its filled states, over all its element's atoms, and its marks are the means around their 10% and 90% points. Its count includes its share of the bonds, so a formally empty shell has one too.", "Energies are from the Fermi level, and states are counted down to −12 eV, or −17 for Hf 5d, Zr 4d, Ga 4s and Ga 4p. A shell may have gaps between its marks, so its centre is a mean and needn't be a level. Weight in a distant band can pull a mark far out, and the centre too.", "Densities of states are of both spins, and are converged to about 5%, except beside narrow peaks and in dips. Those at the Fermi level are averaged over about 0.1 eV, so beside a steep edge they take in its tail.", "The rest of the states lies in shells that aren't named, such as most elements' outer s, or in no orbital, as between the atoms. Most metals' empty p shells aren't projected on, so their neighbours' counts and shares take in part of that weight.", "These states are calculated without spin–orbit coupling, which would split Hf 5d."], "structure": {"cell": {"a": 4.282, "c": 8.53}, "sites": [["Hf", "1a", 0, 0, 0], ["Zr", "1d", "1/3", "2/3", 0.5], ["Pd", "2g", 0, 0, 0.3354], ["Pd", "2h", "1/3", "2/3", 0.162], ["Ga", "2i", "2/3", "1/3", 0.2503]], "relaxed_in": "r²SCAN", "starting_structure": "a calculated one from the Open Quantum Materials Database"}, "values": {"filled_shells": {"Hf 5d": {"electrons_per_atom": 2.7, "centre_eV": -2.65, "lower_mark_eV": -5.9, "upper_mark_eV": -0.3}, "Zr 4d": {"electrons_per_atom": 2.8, "centre_eV": -2.42, "lower_mark_eV": -5.6, "upper_mark_eV": -0.3}, "Pd 4d": {"electrons_per_atom": 9.2, "centre_eV": -3.78, "lower_mark_eV": -5.2, "upper_mark_eV": -2.2}, "Ga 4s": {"electrons_per_atom": 1.2, "centre_eV": -6.89, "lower_mark_eV": -8.6, "upper_mark_eV": -1.9}, "Ga 4p": {"electrons_per_atom": 2.4, "centre_eV": -3.04, "lower_mark_eV": -5.7, "upper_mark_eV": -0.3}}, "states_at_the_fermi_level_per_eV_per_atom": 0.58, "mean_states_per_eV_per_atom_in_ranges_from_the_fermi_level": {"−1.5 to 0 eV": 0.5, "−0.3 to 0 eV": 0.66, "0 to 0.3 eV": 0.36, "0 to 1.5 eV": 0.44}, "shares_at_the_fermi_level_percent": {"Ga 4p": 29, "Zr 4d": 23, "Hf 5d": 19, "Pd 4d": 14, "Ga 4s": 1, "the rest": 13}, "states_at_the_fermi_level_per_eV_per_atom_of_its_element": {"Hf 5d": 0.9, "Zr 4d": 1.07, "Pd 4d": 0.17, "Ga 4s": 0.027, "Ga 4p": 0.68}}, "ground_state": {"method": "r²SCAN", "program": "our DFT code", "energy_above_hull_meV_per_atom": 29, "magnetic_order": "none"}, "notes_on_the_results": {"notes": ["Within 1.5 eV of the Fermi level the density of states, per eV and atom and averaged over about 0.1 eV, is highest (0.72) at +0.70 eV. It stays above half of that from +0.48 to +1.23 eV. Within 1.5 eV of the Fermi level it is lowest (0.20) at the upper end of that range."]}, "run_times": {"this_property": ["Our DFT code, r²SCAN single point with density of states (8 atoms, 400 k-points, 2,592-point k-mesh for the density of states): 52 s on 4 vCPUs (AMD EPYC)."]}}